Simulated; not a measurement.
{"formula": "RbMgPuTe3", "space_group": "P2_1/m", "property": "altermagnetism and spin splitting", "method": {"name": "r²SCAN+rVV10", "program": "dft", "known_error": "Its classing of a given order agreed with a second analysis for all 137 antiferromagnets in our tests, so it is as sure as the calculated order and structure."}, "notes": ["These values belong to the calculated collinear order, which may well not be the real one, and another order would have others.", "The values leave out spin–orbit coupling.", "The remaining notes are on the crystal's structure and ground state.", "A partly filled 5f shell has several states in r²SCAN, and a calculation can end in one that is up to 0.1 eV per atom above the lowest, with another gap and another ranking of the magnetic orders.", "The moments on plutonium are the spins alone, without the orbital moment, which opposes the spin and is usually as large or larger. The real moments on plutonium, and their order, may be quite different, or they may vanish. With five 5f electrons plutonium's real moment is about 1 μB at most, and with six it is zero, so a larger spin here doesn't mean a larger real moment.", "The ground state's band edges weren't searched for again with spin–orbit coupling, so its gap with that may be too wide. The ground state's two gaps alone don't show whether spin–orbit coupling has inverted the bands.", "r²SCAN+rVV10 can choose the wrong magnetic order, or give one to a crystal that really has none."], "caution": "The crystal's structure or ground state is in some doubt; see the notes after the results.", "structure": {"cell": {"a": 9.673, "b": 4.632, "c": 10.606, "beta": 106.94}, "sites": [["Rb", "2e", 0.2114, 0.25, 0.2415], ["Mg", "2e", 0.0871, 0.25, 0.6088], ["Pu", "2e", 0.6737, 0.25, 0.1371], ["Te", "2e", 0.1063, 0.25, 0.871], ["Te", "2e", 0.5329, 0.25, 0.834], ["Te", "2e", 0.7884, 0.25, 0.4632]], "relaxed_in": "r²SCAN+rVV10", "starting_structure": "a calculated one from the Alexandria database"}, "values": {"is_altermagnet": false, "largest_spin_moment_within_a_sphere_μB": 4.95}, "ground_state": {"method": "r²SCAN+rVV10", "program": "dft", "energy_above_hull_meV_per_atom": 24, "magnetic_order": "antiferromagnetic", "kind_of_order_is_decided_in_this_method": false}, "notes_on_the_results": {"notes": ["In the calculated order, spins are parallel out to 7.90 Å, and opposed in all of the Pu–Pu pairs at 8.02 Å and in all at 8.73 Å. The real crystal's pattern can be another.", "It isn't an altermagnet, since a translation takes one spin's atoms to the other's, which makes the two spins' bands the same at every k-point. None of the orders that were searched is one.", "The remaining notes are on the crystal's structure and ground state.", "The magnetic order is undecided, since the lowest states are too close to rank with confidence.", "The gap depends on the order: in r²SCAN+rVV10 and on the same k-points, another state, with a net moment of 5.0 μB per formula unit, has a gap that is 0.06 eV narrower.", "In r²SCAN+rVV10, a gap as narrow as this crystal's is often half the real one, or less."]}}